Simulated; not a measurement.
{"formula": "LaMo3(BO3)4", "space_group": "R32", "property": "Bader charges", "method": {"name": "r²SCAN+U (U = 2.7 eV on Mo), with Bader's analysis of the density", "program": "our DFT code", "known_error": "In our tests on over 100 crystals, our DFT code's and VASP's mean charges of an element differed by 0.01 e in the median, and by about 0.3 e at most, in perchlorates, where our DFT code's match a calculation with all the electrons."}, "notes": ["A Bader charge is not an oxidation state: in a salt it's usually smaller, and in an alloy it also counts how the atoms share the space.", "Our own script averages the atoms' charges, and gives any maximum of the density on a bond between two like atoms of a non-metal or metalloid to those atoms.", "The remaining notes are on the crystal's structure and ground state.", "The gap in r²SCAN+U may be too narrow, but a U on Mo or W can also open a gap in a crystal that is really a metal.", "r²SCAN+U can choose the wrong magnetic order, or give one to a crystal that really has none."], "caution": "The crystal's structure or ground state is in some doubt; see the notes after the results.", "structure": {"cell": {"a": 9.876, "c": 8.031}, "sites": [["La", "3a", 0, 0, 0], ["Mo", "9d", 0.5529, 0, 0], ["B", "3b", 0, 0, 0.5], ["B", "9e", 0.4443, 0, 0.5], ["O", "9e", 0.5847, 0, 0.5], ["O", "9e", 0.8608, 0, 0.5], ["O", "18f", 0.0231, 0.2149, 0.1783]], "relaxed_in": "r²SCAN+U (U = 2.7 eV on Mo)", "starting_structure": "a calculated one from the Alexandria database"}, "values": {"mean_charges_e": {"La": 2.27, "Mo": 2.06, "B": 2.42, "O": -1.51}, "mean_basin_volumes_Å3": {"La": 18.7, "Mo": 12.7, "B": 1.5, "O": 13.6}}, "ground_state": {"method": "r²SCAN+U", "program": "our DFT code", "energy_above_hull_meV_per_atom": 27, "magnetic_order": "antiferromagnetic"}, "notes_on_the_results": {"notes": ["The remaining notes are on the crystal's structure and ground state.", "A U works against bonds between atoms of Mo or W, and favours moments in their place: in our tests with r²SCAN, it removed the pairs of MoO₂'s measured structure, and took the real La₂Mo₂O₇ from 9 to 67 meV per atom above the hull. Here such atoms have moments and lie near enough to bond, so those moments, the structure and any gap may be false, and the crystal may seem more stable than it is."]}, "run_times": {"this_property": ["Our DFT code, r²SCAN+U single point with Bader charges (40 atoms, 108 k-points, spin-polarised): 78 s on 16 vCPUs (AMD EPYC)."]}}